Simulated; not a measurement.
{"formula": "BaYAgTe3", "space_group": "Cmcm", "property": "relaxed structure and formation energy", "method": {"name": "r²SCAN+rVV10", "program": "dft", "known_error": "On compounds with a large volume per atom in our tests, it missed measured formation enthalpies by 0.06 eV per atom and volumes by 1.7% on average. Its competing phases and elements may have used any of our builds. Put on one zero, their energies agreed within 0.13 meV per atom in nine of ten, but about one magnetic run in fifty ended in another state."}, "notes": ["A learned potential took the relaxation's first steps, and DFT finished it. No distortion of lower symmetry was looked for, except any that an order of spins or orbitals brings, so the crystal may be unstable against one.", "The values with spin–orbit coupling rest on a further run, with no atom moved. All the others leave it out.", "The hull is built from a list of measured and predicted phases of these elements, in the same method. Most of those were relaxed by a learned potential and then loosely by DFT, which in a few left the potential's cell as it was.", "In our tests the cohesive energies of 22 transition metals missed by 0.4 eV per atom on average, and a compound carries its elements' errors in proportion.", "A label such as Te1 counts that element's sites, in the structure's order.", "Our list of phases has no other structure of this formula, so none was compared.", "r²SCAN+rVV10 puts Cu's and Ag's filled d levels too high, so such a compound's gap is typically 0.6 to 1.1 eV too narrow, and can close.", "With spin–orbit coupling a gap in r²SCAN+rVV10 is usually too narrow, so it needn't be nearer the real one than the gap without."], "values": {"formation_energy_eV_per_atom": -1.493, "energy_above_hull_meV_per_atom": 0, "cohesive_energy_eV_per_atom": 4.37, "band_gap_eV": 1.02, "gap_is_direct": false, "least_direct_gap_eV": 1.33, "density_g_per_cm3": 6.19, "volume_Å3_per_atom": 32.05, "magnetic_order": "none", "formation_energy_with_spin_orbit_eV_per_atom": -1.485, "band_gap_with_spin_orbit_eV": 0.79, "least_direct_gap_with_spin_orbit_eV": 1.14, "dimensions_of_bonding": 3, "is_polar": false, "nearest_neighbours_Å": {"Ag–Te": 2.78, "Y–Te": 3.09, "Ba–Te": 3.46}, "neighbours": {"Ag": "4 Te (2 at 2.78 and 2 at 2.80 Å) and 4 Y at 3.67 Å [AgTe₄ tetrahedron]", "Ba": "8 Te (2 at 3.46, 4 at 3.57 and 2 at 3.85 Å)", "Y": "6 Te (2 at 3.09 and 4 at 3.12 Å) and 4 Ag at 3.67 Å [YTe₆ octahedron, angles 85 to 95°]", "Te1": "2 Ag at 2.80 Å (107° apart), 2 Y at 3.09 Å and 2 Ba at 3.46 Å", "Te2": "1 Ag at 2.78 Å, 2 Y at 3.12 Å and 3 Ba (2 at 3.57 and 1 at 3.85 Å)"}, "shortest_distances_of_other_pairs_Å": {"Ag–Ba": 3.9}, "lowest_mixture_of_other_formulas": [{"formula": "BaY2Te4", "space_group": "Pnma", "share_of_atoms": 0.583, "formation_energy_eV_per_atom": -1.85, "structure_is_from": "the Materials Project"}, {"formula": "BaAg2Te2", "space_group": "Pnma", "share_of_atoms": 0.417, "formation_energy_eV_per_atom": -0.917, "structure_is_from": "the Materials Project"}], "energy_above_that_mixture_meV_per_atom": -32}, "measured": ["Measured at an unlisted temperature: a = 4.477 Å, b = 14.856 Å and c = 11.336 Å (Yang and Ibers, Journal of Solid State Chemistry, 1999; COD 1509226). The relaxed volume is 2.0% larger. In the measured cell, the relaxed fractional coordinates put every atom within 0.01 Å of its measured place.", "Measured: volume 31.42 Å³/atom (diffraction)."], "structure": {"cell": {"a": 4.505, "b": 14.955, "c": 11.417}, "sites": [["Ag", "4c", 0, 0.4683, 0.25], ["Ba", "4c", 0, 0.7551, 0.25], ["Y", "4a", 0, 0, 0], ["Te", "4c", 0, 0.0797, 0.25], ["Te", "8f", 0, 0.3608, 0.0509]], "relaxed_in": "r²SCAN+rVV10", "before_relaxation": {"source": "a measured one from the Crystallography Open Database", "space_group": "Cmcm", "cell": {"a": 4.477, "b": 14.856, "c": 11.336}, "sites": [["Ag", "4c", 0, 0.4683, 0.25], ["Ba", "4c", 0, 0.7548, 0.25], ["Y", "4a", 0, 0, 0], ["Te", "4c", 0, 0.0795, 0.25], ["Te", "8f", 0, 0.3605, 0.0503]]}}, "notes_on_the_results": {"notes": ["Through its 4 Te, Ag shares edges with 3 Ba and 4 Y, and corners with 2 Ag (Ag–Te–Ag 107°) and 4 Ba. Through its 8 Te, Ba shares faces with 2 Ba, edges with 3 Ag, 4 Ba and 6 Y, and corners with 4 Ag and 4 Y. Through its 6 Te, Y shares edges with 4 Ag, 6 Ba and 2 Y, and corners with 4 Ba and 2 Y (Y–Te–Y 135°).", "The formation energy is relative to fcc Ag, bcc Ba, hcp Y (ferromagnetic in r²SCAN+rVV10, unlike the real metal; the moments lower that metal by about 40 meV per Y atom) and trigonal Te.", "The relaxed crystal is itself among the listed phases, one from the Materials Project, and the Materials Project or the COD lists a sample in its space group.", "No moments survive from a start with parallel spins.", "The band gap is indirect, from Γ to the zone-boundary point k = (0, 1, 0). The least direct gap lies at the zone-boundary point k = (0, 1, 0). Here k is in the reciprocal axes of the conventional cell."]}, "run_times": {"relaxation_and_ground_state": ["r²SCAN+rVV10 single point, 3 runs (12 atoms): from 7 s (24 k-points) to 33 s (120 k-points) on 4 vCPUs, summing to 55 s.", "r²SCAN+rVV10 relaxation (12 atoms, 24 k-points, 6 steps): 28 s on 4 vCPUs (AMD EPYC).", "r²SCAN+rVV10 single point with band energies (12 atoms, 24 k-points, bands at 49 k-points): 10 s on 16 vCPUs (AMD EPYC).", "r²SCAN+rVV10 single point with band energies (12 atoms, 24 k-points, bands at 8 k-points): 11 s on 4 vCPUs (AMD EPYC).", "r²SCAN+rVV10+SOC single point with band energies, 2 runs (12 atoms, 24 k-points): 13 s (bands at 8 k-points) and 20 s (with a search for the band edges over many further k-points) on 16 vCPUs (AMD EPYC).", "Together these used 18 vCPU-minutes."]}}